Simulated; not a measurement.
{"formula": "Am2Bi", "space_group": "I4/mmm", "property": "plasma frequency and Fermi velocity", "method": {"name": "r²SCAN+rVV10", "program": "The DFT code and BoltzTraP2 26.3.1", "known_error": "In our tests on 28 metals, its plasma frequencies missed the measured ones by 13% in the median and were mostly too high, most of all in the magnets Fe and FeSn, at 1.7 and 2.6 times the measured."}, "notes": ["BoltzTraP2 interpolated the bands from 108 irreducible k-points. The sums over the Fermi surface are at 300 K, without spin–orbit coupling. The plasma frequency is Drude's, unscreened. All electrons are taken to have one mean free path λ, which isn't calculated. Correlations that make electrons heavier are left out.", "In reality an actinide's 5f bands are much changed by spin–orbit coupling and by correlation, which are left out, so these figures are only a rough guide wherever those bands reach the Fermi level.", "These are the figures of the magnetic order that is given, and can change much with that order.", "The remaining notes are on the crystal's structure and ground state.", "Nearly all the compounds of Am from which the hull is built are copies of like elements' compounds, so a missing competing phase is likelier than usual.", "A partly filled 5f shell has several states in r²SCAN, and a calculation can end in one that is up to 0.1 eV per atom above the lowest, with another gap and another ranking of the magnetic orders. In our tests, r²SCAN's volumes for metals with moments on americium ran from 4 to 15% too large. In our tests against measurement, r²SCAN bound trivalent americium too weakly, by about 0.8 eV for each Am atom, and tetravalent by 0.4. So it can make americium divalent where it really isn't.", "The ground state's moments on americium are the spins alone, without the orbital moments that spin–orbit coupling brings. In trivalent americium, the usual kind, the orbital moment cancels the spin, so americium may really have no moment.", "DFT can miss strong correlation in the 5f bands of americium, so the real states at the Fermi level may be quite different.", "r²SCAN+rVV10 can give a metal moments that are too large, or that the real one lacks, and can choose the wrong order."], "caution": "The crystal's structure or ground state is in some doubt; see the notes after the results.", "structure": {"cell": {"a": 4.714, "c": 17.371}, "sites": [["Am", "4c", 0, 0.5, 0], ["Am", "4e", 0, 0, 0.1717], ["Bi", "4e", 0, 0, 0.36]], "relaxed_in": "r²SCAN+rVV10", "starting_structure": "a guess, made by putting other elements into another crystal's structure, with its cell estimated from like compounds, by learned potentials and a fit to DFT's volumes"}, "values": {"plasma_frequency_eV": 2.18, "rms_fermi_velocity_1e5_m_per_s": 3.26, "resistivity_times_mean_free_path_1e-16_ohm_m2": 38.6, "lowest_plasma_frequency_eV": 1.06, "highest_plasma_frequency_eV": 2.56, "resistivity_times_mean_free_path_along_best_axis_1e-16_ohm_m2": 29.0, "resistivity_times_mean_free_path_along_worst_axis_1e-16_ohm_m2": 115, "spin_polarisation_of_current_percent": 8}, "ground_state": {"method": "r²SCAN+rVV10", "program": "dft", "energy_above_hull_meV_per_atom": 0, "magnetic_order": "ferromagnetic"}, "notes_on_the_results": {"notes": ["The plasma frequency is 2.56 eV in the ab plane and 1.06 along c, with a root mean square of 2.18.", "The resistivity times λ is 29.0 × 10⁻¹⁶ Ω m² in the ab plane and 115 along c, with a harmonic mean of 38.6.", "The mean plasma frequency is 1.60 eV for the majority spin and 1.48 eV for the minority spin, which add in squares. In these sums the two spins have 0.49 and 0.06 states per eV and atom, with root-mean-square velocities of 2.54 and 6.47 × 10⁵ m/s. With one relaxation time, the current's spin polarisation is 8%, in favour of the majority spin.", "The remaining notes are on the crystal's structure and ground state.", "Spin–orbit coupling takes the ground state's density of states at the Fermi level from 0.55 to 0.99 per eV per atom. So large a change may come from a sharp peak, and is then unreliable."]}, "run_times": {"this_property": ["r²SCAN+rVV10 single point with band energies, 3 runs (6 atoms, 512 k-points, spin-polarised): from 30 s (bands at 46 k-points) to 69 s (bands at 320 k-points) on 16 vCPUs (Intel Xeon), summing to 2.5 min.", "BoltzTraP2, band interpolation and Boltzmann transport, 2 runs (6 atoms, 12 bands): 4 s (46 irreducible k-points) and 5 s (108 irreducible k-points) on 4 vCPUs (Intel Xeon).", "Together these used 40 vCPU-minutes."]}}